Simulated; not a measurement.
{"formula": "CaYRhGe2", "space_group": "C2/m", "property": "orbital make-up of the electronic states", "method": {"name": "r²SCAN, with Löwdin's projections of the states", "program": "our DFT code", "known_error": "In our tests on 61 crystals, our DFT code and VASP agreed within 0.05 eV on a centre and 1 point on a share nine times in ten, but another choice of orbitals often changes a share by 10 to 60% of itself, and typically moves a centre by 0.1 eV, or by 0.3 for an early metal's d and 0.7 for a metal's p."}, "notes": ["Our DFT code projects the states on free atoms' orbitals, made orthogonal by Löwdin's method, and our own script averages over energy, so counts and shares are approximate.", "A shell's centre is the mean energy of the middle 80% of its filled states, over all its element's atoms, and its marks are the means around their 10% and 90% points. Its count includes its share of the bonds, so a formally empty shell has one too.", "Energies are from the Fermi level, and states are counted down to −12 eV, or −17 for Y 4d, Ge 4s and Ge 4p. A shell may have gaps between its marks, so its centre is a mean and needn't be a level. Weight in a distant band can pull a mark far out, and the centre too.", "Densities of states are of both spins, and are converged to about 5%, except beside narrow peaks and in dips. Those at the Fermi level are averaged over about 0.1 eV, so beside a steep edge they take in its tail.", "The rest of the states lies in shells that aren't named, such as most elements' outer s, or in no orbital, as between the atoms. Most metals' empty p shells aren't projected on, so their neighbours' counts and shares take in part of that weight.", "The empty d shell of Ca is projected on for the shares, and not for the counts.", "The d shells of Ca and Y are wide enough to take in part of the neighbours' states, so their weight in the filled states and at the Fermi level can be too high."], "values": {"filled_shells": {"Y 4d": {"electrons_per_atom": 2.0, "centre_eV": -2.29, "lower_mark_eV": -7.1, "upper_mark_eV": -0.5}, "Rh 4d": {"electrons_per_atom": 8.5, "centre_eV": -2.56, "lower_mark_eV": -4.0, "upper_mark_eV": -1.1}, "Ge 4s": {"electrons_per_atom": 1.5, "centre_eV": -8.74, "lower_mark_eV": -10.0, "upper_mark_eV": -4.8}, "Ge 4p": {"electrons_per_atom": 3.2, "centre_eV": -2.7, "lower_mark_eV": -4.8, "upper_mark_eV": -0.7}}, "states_at_the_fermi_level_per_eV_per_atom": 0.41, "mean_states_per_eV_per_atom_in_ranges_from_the_fermi_level": {"−1.5 to 0 eV": 0.58, "−0.3 to 0 eV": 0.46, "0 to 0.3 eV": 0.51, "0 to 1.5 eV": 0.5}, "shares_at_the_fermi_level_percent": {"Ge 4p": 28, "Y 4d": 27, "Rh 4d": 23, "Ca 3d": 13, "Ge 4s": 2, "the rest": 7}, "states_at_the_fermi_level_per_eV_per_atom_of_its_element": {"Ca 3d": 0.27, "Y 4d": 0.54, "Rh 4d": 0.47, "Ge 4s": 0.016, "Ge 4p": 0.29}}, "structure": {"cell": {"a": 10.657, "b": 4.259, "c": 10.418, "beta": 117.36}, "sites": [["Ca", "4i", 0.0046, 0, 0.3315], ["Y", "4i", 0.1863, 0, 0.1163], ["Rh", "4i", 0.2775, 0, 0.6575], ["Ge", "4i", 0.3459, 0, 0.4415], ["Ge", "4i", 0.4798, 0, 0.1128]], "relaxed_in": "r²SCAN", "starting_structure": "a calculated one from the Open Quantum Materials Database"}, "ground_state": {"method": "r²SCAN", "program": "our DFT code", "energy_above_hull_meV_per_atom": 49, "magnetic_order": "none"}, "notes_on_the_results": {"notes": ["Within 1.5 eV of the Fermi level the density of states, per eV and atom and averaged over about 0.1 eV, is highest (0.89) at −1.45 eV. Within 1.5 eV of the Fermi level it is lowest (0.17) at the upper end of that range."]}, "run_times": {"this_property": ["Our DFT code, r²SCAN single point with density of states, 2 runs (10 atoms, 9×9×9 k-mesh, 17×17×17 k-mesh for the density of states): 1.8 min each on 16 vCPUs (AMD EPYC).", "Of these, the runs added for the analysis of the shells (methods run: r²SCAN) used 28 vCPU-minutes.", "Of these, the runs added for the analysis of the Fermi level (methods run: r²SCAN) used 28 vCPU-minutes.", "A calculation may also rest on runs that weren't added for it."]}}